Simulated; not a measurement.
{"formula": "Dy2OS2", "space_group": "Pnma", "property": "point defect", "of": {"defect": "F on O's site"}, "method": {"name": "DD-RSH-CAM supercell at one k-point, with the atoms held where r²SCAN left them after a search in PBEsol, and corrected for its size", "program": "VASP 6.6.1, with our DFT code for the band gap and the permittivities, and pydefect 0.10.1 for the correction", "known_error": "Seventeen donors' levels were 0.19 eV from measured ones on average, but the six deeper than 0.1 eV were 0.4 off and the worst 1.7."}, "notes": ["Charges from +1 to −1 were calculated, in a supercell of 80 atoms whose images lie 10.1 Å apart. There, at one mean-value k-point, away from Γ, VASP relaxed ten defect structures with PBEsol, and then, with r²SCAN, the best at each charge that the defect held. A relaxation stops, often at its first step in the second functional, once it is predicted to gain under 4 meV more in the first or 8 meV in the second, and that gain is counted. One that runs out of steps may have up to 50 meV left. The size correction (after Kumagai and Oba) uses a static permittivity of 15.3 to 18.1 by axis.", "Only the nearest neighbours are listed, so longer bonds may be left out.", "The remaining notes are on the crystal's structure and ground state.", "Dy is calculated as trivalent, with its 4f electrons held in the core, so their moment and levels are left out. Its PAW file is pslibrary's, regenerated with an added f projector that was set by agreement with VASP.", "The gap in r²SCAN is usually too narrow, but the 4f levels that are left out, above all Pr's and Tb's, can really lie inside a wide gap, and make the real one narrower still."], "caution": "Some of these results are doubtful; see the notes after them.", "values": {"host_band_gap_eV": 3.59, "stable_charges": [1, 0], "further_charges_may_be_stable": true, "transition_levels": [{"charges": "+1/0", "above_valence_band_eV": 3.57, "below_conduction_band_eV": 0.03, "kind": "shallow donor"}]}, "structure": {"cell": {"a": 15.536, "b": 3.796, "c": 6.727}, "sites": [["Dy", "4c", 0.0408, 0.25, 0.2054], ["Dy", "4c", 0.1645, 0.25, 0.7557], ["O", "4c", 0.0307, 0.25, 0.8689], ["S", "4c", 0.3187, 0.25, 0.5454], ["S", "4c", 0.4004, 0.25, 0.0133]], "relaxed_in": "r²SCAN", "starting_structure": "a measured one from the Crystallography Open Database"}, "ground_state": {"method": "r²SCAN", "program": "our DFT code", "energy_above_hull_meV_per_atom": 12, "magnetic_order_without_4f_moments": "none"}, "notes_on_the_results": {"notes": ["VASP then ran DD-RSH-CAM on three of the defect's structures and on the perfect cell, with the atoms held. Those are the states that were stable in r²SCAN or might become so, and the hybrid hasn't tested any other charge. The valence-band top is the perfect cell's highest level, moved by r²SCAN's step from its k-point to the true top, and the gap of 3.6 eV is DD-RSH-CAM's by our DFT code. The 4f electrons of Dy are held in the core, so any band edge, level or trapping that they would bring is left out. DD-RSH-CAM's share of exact exchange falls from 100% at short range to 18% at long range, which is the inverse of the crystal's electronic permittivity, and is half way between at 0.4 Å.", "As the Fermi level rises through the gap, the defect's charge goes from +1 to 0. (+1/0) is shallow: no deeper state of its electron was found, and a hydrogen-like model with a calculated band mass of 0.5 free-electron masses binds it by roughly 0.025 eV. No negative state was found to be stable in the gap (but no starting structure put a second electron into the first one's distortion).", "Counting from the valence-band top, the study from r²SCAN's energies, in HSE06's gap of 3.1 eV, has (+1/0) at 3.09 eV. That puts (+1/0) 0.04 eV below HSE06's conduction-band bottom. That study's energy at a charge of 0 isn't plain r²SCAN's, whose self-interaction tends to spread a carrier. The trapped electron's energy is taken from its orbital, as calculated in the same structure without that carrier. Not all of that study's levels are settled.", "At a charge of +1, it has 4 Dy at 2.37 to 2.41 Å and 2 O at 2.72 Å, where O had 4 Dy at 2.21 to 2.27 Å and 2 O at 2.76 Å.", "At a charge of −1 the extra electrons spread widely from each of the search's usual starting structures that settled in PBEsol, whose conduction band lies too low. So four distorted starting structures were relaxed again at a k-point where that band lies 0.08 eV higher. None gave a settled structure with those electrons localised in the gap. A DX centre isn't ruled out.", "A shallow level's depth isn't the hybrid's own, since the model takes its mass and permittivity from the study in r²SCAN. In our tests on nine oxides of Zn, Cd or main-group metals, DD-RSH-CAM's gap was always wider than the measured one, by 0.7 eV on average. So this gap may be too wide, and levels may lie nearer one edge or both than is given.", "Another form of this crystal is 3 meV per atom lower, so this one may be unstable to a distortion that this supercell can't hold."]}, "run_times": {"this_property": ["Our DFT code, r²SCAN DFPT permittivity and Born charges with their ground state (20 atoms, 40 k-points, 384-point k-mesh for the field's response in a reduced basis): 9.8 min on 16 vCPUs (Intel Xeon).", "Our DFT code, RPA@r²SCAN dielectric matrix at one q-point with its ground state (20 atoms, 2 k-points, 1,655 empty bands, 150 eV screening cutoff): 70 s on 16 vCPUs (Intel Xeon).", "Our DFT code, DD-RSH-CAM single point (20 atoms, 24 k-points): 2.7 min on 16 vCPUs (Intel Xeon).", "Our DFT code, r²SCAN single point (20 atoms, 24 k-points): 19 s on 4 vCPUs (Intel Xeon).", "Our DFT code, HSE06 single point (20 atoms, 24 k-points): 2.0 min on 16 vCPUs (AMD EPYC).", "Our DFT code, r²SCAN single point with band energies (20 atoms, 64 k-points, bands at 4 k-points): 28 s on 4 vCPUs (Intel Xeon).", "Our DFT code, r²SCAN DFPT Γ-point phonons, permittivity and Born charges with their ground state (20 atoms, 40 k-points, 384-point k-mesh for the field's response in a reduced basis): 12 min on 16 vCPUs (AMD EPYC).", "pydefect, finite-size charge corrections, 15 runs: 1 to 3 s each on 4 vCPUs, summing to 30 s.", "Its runs, timed or not, include those on the perfect crystal, and the semilocal search for the defect's structures."]}}